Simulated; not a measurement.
{"formula": "Cu2MgSiSeS3", "space_group": "Cm", "property": "spin–orbit splittings at the band edges", "method": {"name": "r²SCAN with spin–orbit coupling", "program": "dft", "known_error": "In our tests on 11 semiconductors with no atom heavier than tellurium, r²SCAN's split-off energies were typically 5% under the measured ones (in Carrier and Wei, arXiv:cond-mat/0403409), while its gaps are usually too narrow, and its spin splittings have had only one test against measurement (Sakano et al., arXiv:1205.3005)."}, "notes": ["The bands, and so the gap, were made self-consistent with spin–orbit coupling, with no atom moved.", "The remaining notes are on the crystal's structure and ground state.", "r²SCAN puts Cu's and Ag's filled d levels too high, so such a compound's gap is typically 0.6 to 1.1 eV too narrow, and can close."], "structure": {"cell": {"a": 7.73, "b": 7.721, "c": 6.441, "beta": 126.3}, "sites": [["Cu", "4b", 0, 0.236, 0], ["Mg", "2a", 0.4919, 0, 0.4728], ["Si", "2a", 0.9838, 0, 0.4828], ["Se", "2a", 0.3495, 0, 0.7463], ["S", "2a", 0.8866, 0, 0.7335], ["S", "4b", 0.364, 0.2769, 0.2341]], "relaxed_in": "r²SCAN", "starting_structure": "a calculated one from the Open Quantum Materials Database"}, "values": {"r²SCAN_gap_without_the_coupling_eV": 1.89, "r²SCAN_gap_with_the_coupling_eV": 1.88, "valence_top_at": "Γ", "conduction_bottom_at": "Γ", "valence_spin_splitting_meV": 1, "valence_spin_splitting_coefficient_α_eV_Å": 0.06, "conduction_spin_splitting_meV": 0, "conduction_spin_splitting_coefficient_α_eV_Å": 0.06}, "ground_state": {"method": "r²SCAN", "program": "dft", "energy_above_hull_meV_per_atom": 15, "magnetic_order": "none"}, "notes_on_the_results": {"notes": ["Without the coupling, neither edge is a threefold level that lies clear of the other bands, so no split-off energy is given.", "Spins at the valence edge: the band's two branches lie within 1 meV of each other. Near Γ they part by 2αk, with a linear coefficient α of 0.06 eV Å across [3 0 1] and next to nothing along it. The spins keep mostly to one axis, roughly along [1 0 1]. Their component along it makes up 90% of their squared length, with each direction of k weighted by its splitting squared. But the spin–orbit field that splits the branches keeps less to one axis than the spins do, since they follow it more fully along some axes than along others. The field's share, which is the largest α² over the sum of α² along α's three principal axes, is 67%, and counts as the overall share.", "Spins at the conduction edge: the band's two branches lie within 1 meV of each other. Near Γ they part by 2αk, with a linear coefficient α of 0.06 eV Å roughly across [2 0 3] and next to nothing along it. The spins mix Rashba's pattern with Dresselhaus's. Their component along any one axis makes up at most 80% of their squared length, with each direction of k weighted by its splitting squared."]}, "run_times": {"this_property": ["r²SCAN+SOC single point with band energies (8 atoms, 60 k-points, with a search for the band edges): 84 s on 16 vCPUs (Intel Xeon)."]}}